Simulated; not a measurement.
{"formula": "Cu3Au", "space_group": "Pm-3m", "property": "the elastic constants, and the bulk, shear and Young's moduli", "method": {"name": "small strains, starting from the crystal as relaxed in vdW-DF-cx", "program": "VASP 6.6.1", "run_in": "vdW-DF-cx", "as_run": ["VASP strained the relaxed crystal, in vdW-DF-cx."], "in_general": "The cell is strained slightly along each independent direction, its atoms are relaxed, and the elastic constants are read from the stresses, in the ground state's own method and magnetic order. The moduli are Hill's means for a dense polycrystal at 0 K. They say how a perfect crystal gives at first, and nothing of when it yields or breaks. Our DFT code, VASP or ABINIT gives the forces and stresses, and our own scripts fit the constants to them. Outside our DFT code they also relax the atoms, and they correct VASP's stress for its cutoff.", "caveats": ["It also exists as a random alloy. This is the ordered form, which has the same cubic axes."]}, "notes": ["VASP strained the relaxed crystal, in vdW-DF-cx."], "values": {"bulk_modulus_in_GPa": 163, "shear_modulus_in_GPa": 54, "Young's_modulus_in_GPa": 145}, "structure": {"cell": {"a": 3.728}, "sites": [["Cu", "3c", 0, 0.5, 0.5], ["Au", "1a", 0, 0, 0]], "relaxed_in": "vdW-DF-cx", "starting_structure": "a measured one from the Crystallography Open Database"}, "notes_on_the_results": {"notes": ["Elastic constants in GPa (atoms relaxed under strains of about 2%): C₁₁ = 205, C₁₂ = 142, C₄₄ = 76.9.", "A polycrystal, by Hill's mean: bulk modulus 163 GPa, shear modulus 53.5 GPa, Young's modulus 145 GPa, Poisson's ratio 0.35."]}, "run_times": {"this_calculation": ["The learned potential PET-OMat, finite-difference Hessian to precondition DFT's relaxation, 2 runs (4 atoms): 1 s each on 4 vCPUs (AMD EPYC).", "VASP, vdW-DF-cx relaxation in a fixed cell for the elastic constants, 2 runs (4 atoms, 20×20×20 k-mesh, 1 step): 5.5 to 6.6 min each on 16 vCPUs (AMD EPYC).", "Together these used 3.2 vCPU-hours."]}}